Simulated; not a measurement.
{"formula": "Sn3TeSe3", "space_group": "P2_1/m", "property": "relaxed structure and formation energy", "method": {"name": "r²SCAN+rVV10", "program": "dft"}, "notes": ["The values with spin–orbit coupling rest on a further run, with no atom moved. All the others leave it out.", "The hull is built from a list of measured and predicted phases of these elements, in the same method. Most of those were relaxed by a learned potential and then loosely by DFT, which in a few left the potential's cell as it was.", "The states at the Fermi level are averaged over about 0.1 eV.", "A label such as Sn1 counts that element's sites, in the structure's order.", "The formation energy is relative to grey Sn, trigonal Te and trigonal Se.", "Our list of phases has no other structure of this formula, so none was compared."], "values": {"formation_energy_eV_per_atom": -0.333, "energy_above_hull_meV_per_atom": 78, "cohesive_energy_eV_per_atom": 3.33, "band_gap_eV": 0.0, "states_at_fermi_level_per_eV_per_atom": 0.31, "unenhanced_sommerfeld_coefficient_mJ_per_K2_per_mol_of_atoms": 0.73, "density_g_per_cm3": 5.8, "volume_Å3_per_atom": 29.48, "magnetic_order": "none", "formation_energy_with_spin_orbit_eV_per_atom": -0.325, "band_gap_with_spin_orbit_eV": 0.0, "states_at_fermi_level_with_spin_orbit_per_eV_per_atom": 0.31, "dimensions_of_bonding": 3, "is_polar": false, "nearest_neighbours_Å": {"Sn–Se": 2.72, "Sn–Te": 2.99}, "neighbours": {"Sn1": "4 Se (1 at 2.77, 2 at 2.94 and 1 at 3.36 Å) and 2 Te at 3.06 Å", "Sn2": "5 Se (1 at 2.72, 2 at 2.74 and 2 at 2.88 Å) and 1 Te at 2.99 Å [SnSe₅Te octahedron, angles 86 to 95°]", "Sn3": "3 Se (2 at 2.77 and 1 at 2.83 Å) and 3 Te (1 at 3.14 and 2 at 3.23 Å) [SnSe₃Te₃ octahedron, angles 77 to 100°]", "Te": "6 Sn at 2.99 to 3.23 Å", "Se1": "5 Sn (2 at 2.77, 2 at 2.94 and 1 at 3.36 Å)", "Se2": "3 Sn (2 at 2.74 and 1 at 2.77 Å)", "Se3": "4 Sn (1 at 2.72, 1 at 2.83 and 2 at 2.88 Å)"}, "shortest_distances_of_other_pairs_Å": {"Sn–Sn": 3.99}, "lowest_mixture_of_other_formulas": [{"formula": "SnSe", "space_group": "Pnma", "share_of_atoms": 0.429, "formation_energy_eV_per_atom": -0.478, "structure_is_from": "the Materials Project"}, {"formula": "SnSe2", "space_group": "P-3m1", "share_of_atoms": 0.321, "formation_energy_eV_per_atom": -0.443, "structure_is_from": "the Materials Project"}, {"formula": "Sn3Te4", "space_group": "R-3m", "share_of_atoms": 0.25, "formation_energy_eV_per_atom": -0.252, "structure_is_from": "Alexandria"}], "energy_above_that_mixture_meV_per_atom": 78}, "structure": {"cell": {"a": 8.839, "b": 4.035, "c": 11.575, "beta": 91.52}, "sites": [["Sn", "2e", 0.1183, 0.25, 0.1473], ["Sn", "2e", 0.6355, 0.25, 0.6166], ["Sn", "2e", 0.6616, 0.25, 0.1449], ["Te", "2e", 0.6238, 0.25, 0.8744], ["Se", "2e", 0.1241, 0.25, 0.8574], ["Se", "2e", 0.1546, 0.25, 0.3861], ["Se", "2e", 0.5966, 0.25, 0.3827]], "relaxed_in": "r²SCAN+rVV10", "before_relaxation": {"source": "a calculated one from the Alexandria database", "space_group": "P2_1/m", "cell": {"a": 8.983, "b": 4.073, "c": 11.818, "beta": 92.26}, "sites": [["Sn", "2e", 0.1213, 0.25, 0.1422], ["Sn", "2e", 0.6321, 0.25, 0.618], ["Sn", "2e", 0.6628, 0.25, 0.1447], ["Te", "2e", 0.6219, 0.25, 0.8764], ["Se", "2e", 0.1206, 0.25, 0.8641], ["Se", "2e", 0.159, 0.25, 0.3801], ["Se", "2e", 0.5973, 0.25, 0.3835]]}}, "notes_on_the_results": {"notes": ["DFT reaches this structure both by itself and after a learned potential has taken the relaxation's first steps. No distortion of lower symmetry was looked for, except any that an order of spins or orbitals brings, so the crystal may be unstable against one.", "Through its 2 Te and 4 Se, Sn1 shares edges with 10 Sn, and corners with 4 Sn (Sn–Se/Te–Sn 171 to 176°). Through its 1 Te and 5 Se, Sn2 shares edges with 8 Sn, and corners with 2 Sn (Sn–Se/Te–Sn 161 to 172°). Through its 3 Te and 3 Se, Sn3 shares edges with 10 Sn, and corners with 6 Sn (Sn–Se/Te–Sn 161 to 176°).", "No moments survive from a start with parallel spins."], "on_the_method": {"known_error": "On compounds with a large volume per atom in our tests, it missed measured formation enthalpies by 0.06 eV per atom and volumes by 1.7% on average. Its competing phases and elements may have used any of our builds. Put on one zero, their energies agreed within 0.13 meV per atom in nine of ten, but about one magnetic run in fifty ended in another state."}}, "run_times": {"relaxation_and_ground_state": ["The learned potential PET-MAD, first guess at the structure, which DFT may not use (14 atoms): 14 s on 4 vCPUs (Intel Xeon).", "r²SCAN+rVV10 single point, 4 runs (14 atoms): from 6 s (84 k-points, light settings) to 15 s (216 k-points) on 16 vCPUs (AMD EPYC), summing to 43 s.", "r²SCAN+rVV10 single point (14 atoms, 24 k-points, spin-polarised): 27 s on 4 vCPUs (AMD EPYC).", "r²SCAN+rVV10 relaxation, 2 runs (14 atoms, 7 steps): 15 s (48 k-points) and 28 s (108 k-points) on 16 vCPUs (AMD EPYC).", "r²SCAN+rVV10 single point with band energies (14 atoms, 120 k-points, bands at 168 k-points): 25 s on 16 vCPUs (Intel Xeon).", "r²SCAN+rVV10 single point with density of states (14 atoms, 48 k-points, 384-point k-mesh for the density of states): 19 s on 16 vCPUs (AMD EPYC).", "r²SCAN+rVV10+SOC single point with density of states (14 atoms, 48 k-points, 384-point k-mesh for the density of states): 60 s on 16 vCPUs (AMD EPYC).", "Together these used 53 vCPU-minutes."]}}